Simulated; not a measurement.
{"formula": "SrCaCuSi3", "space_group": "Fmmm", "property": "electric field gradients and quadrupole couplings", "method": {"name": "r²SCAN", "program": "dft", "known_error": "In our tests on 74 crystals, 83 quadrupole couplings of various elements lay typically 10% from the measured ones, and within 25% four times in five, though small ones can be far off."}, "notes": ["The gradients are for atoms at rest. Vzz is the tensor's principal value of largest size. A coupling is the size of eQVzz/h, for the isotope's tabulated quadrupole moment Q (Stone, IAEA, INDC(NDS)-0833, 2021). A site's number counts its element's sites in the structure's order."], "caution": "Some of these results are doubtful; see the notes after them.", "structure": {"cell": {"a": 8.13, "b": 9.037, "c": 14.002}, "sites": [["Sr", "8h", 0, 0.2467, 0], ["Ca", "8f", 0.25, 0.25, 0.25], ["Cu", "8i", 0, 0, 0.3329], ["Si", "8i", 0, 0, 0.17], ["Si", "16n", 0.2474, 0, 0.4147]], "relaxed_in": "r²SCAN", "starting_structure": "a calculated one from the Open Quantum Materials Database"}, "values": {"sites": {"Sr": {"Vzz_1e21_V_per_m2": 1.03, "asymmetry": 0.72, "isotope": "87Sr", "quadrupole_coupling_size_MHz": 7.58, "highest_NQR_line_MHz": 1.21}, "Ca": {"Vzz_1e21_V_per_m2": -0.35, "asymmetry": 0.25, "isotope": "43Ca", "quadrupole_coupling_size_MHz": 0.349, "highest_NQR_line_MHz": 0.074}, "Cu": {"Vzz_1e21_V_per_m2": 5.7, "asymmetry": 0.01, "Vzz_axis": "along b", "isotope": "63Cu", "quadrupole_coupling_size_MHz": 30.3, "highest_NQR_line_MHz": 15.2}, "Si1": {"Vzz_1e21_V_per_m2": -2.12, "asymmetry": 0.79}, "Si2": {"Vzz_1e21_V_per_m2": 1.95, "asymmetry": 0.98}}}, "ground_state": {"method": "r²SCAN", "program": "dft", "energy_above_hull_meV_per_atom": 4, "magnetic_order": "none"}, "notes_on_the_results": {"notes": ["By Löwdin's projections, Cu's d orbitals hold 9.71 electrons, and dxy + dx²−y² − (dxz + dyz)/2 − dz² is −0.07, with z along the axis of Vzz. These counts move charge from anions to cations, so they compare only between sites with like neighbours, and to about 0.03 electron. A positive imbalance makes Vzz more positive, but uneven p orbitals, which aren't counted, often outweigh it.", "At Sr, Ca, Si1 and Si2, a coarser mesh of k-points may change the gradient by up to a quarter, or by 0.04 × 10²¹ V/m² where it is small.", "Where the asymmetry is near 1, Vzz's sign and axis say little."]}, "run_times": {"this_property": ["r²SCAN single point with electric field gradients, 2 runs (12 atoms): 8 s (360 k-points) and 20 s (768 k-points) on 16 vCPUs (AMD EPYC).", "r²SCAN single point (12 atoms, 360 k-points): 12 s on 16 vCPUs (AMD EPYC).", "Together these used 11 vCPU-minutes."]}}